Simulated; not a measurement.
{"formula": "NbMo2Se2S4", "space_group": "R3m", "property": "relaxed structure and formation energy", "method": {"name": "r²SCAN+rVV10", "program": "dft", "known_error": "On layered crystals in our tests, it missed measured formation enthalpies by 0.08 eV per atom and volumes by 1.9% on average. Its competing phases and elements may have used any of our builds. Put on one zero, their energies agreed within 0.13 meV per atom in nine of ten, but about one magnetic run in fifty ended in another state."}, "notes": ["A learned potential took the relaxation's first steps, and DFT finished it. No distortion of lower symmetry was looked for, except any that an order of spins or orbitals brings, so the crystal may be unstable against one.", "The hull is built from a list of measured and predicted phases of these elements, in the same method. Most of those were relaxed by a learned potential and then loosely by DFT, which in a few left the potential's cell as it was.", "In our tests the cohesive energies of 22 transition metals missed by 0.4 eV per atom on average, and a compound carries its elements' errors in proportion.", "A label such as Mo1 counts that element's sites, in the structure's order.", "The formation energy is relative to bcc Nb, bcc Mo, trigonal Se and orthorhombic S₈.", "Our list of phases has no other structure of this formula, so none was compared."], "caution": "Some of these results are doubtful; see the notes after them.", "values": {"formation_energy_eV_per_atom": -0.945, "energy_above_hull_meV_per_atom": 53, "cohesive_energy_eV_per_atom": 5.0, "band_gap_eV": 0.0, "states_at_fermi_level_per_eV_per_atom": 0.04, "unenhanced_sommerfeld_coefficient_mJ_per_K2_per_mol_of_atoms": 0.1, "density_g_per_cm3": 5.44, "volume_Å3_per_atom": 19.37, "magnetic_order": "antiferromagnetic", "kind_of_order_is_decided_in_this_method": true, "net_moment_μB_per_formula_unit": 0.0, "dimensions_of_bonding": 2, "is_polar": true, "nearest_neighbours_Å": {"Mo–S": 2.43, "Nb–Se": 2.56}, "neighbours": {"Nb": "6 Se at 2.56 Å and 6 Nb at 3.27 Å [NbSe₆ trigonal prism]", "Mo1 and Mo2": "6 S at 2.43 Å and 6 Mo at 3.27 Å [MoS₆ trigonal prism]", "Se1 and Se2": "3 Nb at 2.56 Å", "S1, S2, S3 and S4": "3 Mo at 2.43 Å"}, "lowest_mixture_of_other_formulas": [{"formula": "MoS2", "space_group": "P6_3/mmc", "share_of_atoms": 0.354, "formation_energy_eV_per_atom": -0.991, "structure_is_from": "the Materials Project"}, {"formula": "Mo3Se4S2", "space_group": "Cmcm", "share_of_atoms": 0.312, "formation_energy_eV_per_atom": -0.834, "structure_is_from": "our own calculations"}, {"formula": "Nb3S5", "space_group": "P1", "share_of_atoms": 0.222, "formation_energy_eV_per_atom": -1.335, "structure_is_from": "the Materials Project"}, {"formula": "NbSe3", "space_group": "P2_1/m", "share_of_atoms": 0.111, "formation_energy_eV_per_atom": -0.801, "structure_is_from": "the Materials Project"}], "energy_above_that_mixture_meV_per_atom": 53}, "structure": {"cell": {"a": 3.267, "c": 56.608}, "sites": [["Nb", "3a", 0, 0, 0], ["Mo", "3a", 0, 0, 0.2204], ["Mo", "3a", 0, 0, 0.7786], ["Se", "3a", 0, 0, 0.3026], ["Se", "3a", 0, 0, 0.364], ["S", "3a", 0, 0, 0.085], ["S", "3a", 0, 0, 0.1389], ["S", "3a", 0, 0, 0.8601], ["S", "3a", 0, 0, 0.914]], "relaxed_in": "r²SCAN+rVV10", "before_relaxation": {"source": "a calculated one from the Alexandria database", "space_group": "P3m1", "cell": {"a": 3.278, "c": 21.335}, "sites": [["Nb", "1a", 0, 0, 0], ["Mo", "1a", 0, 0, 0.3535], ["Mo", "1b", "1/3", "2/3", 0.6744], ["Se", "1b", "1/3", "2/3", 0.0828], ["Se", "1b", "1/3", "2/3", 0.9174], ["S", "1a", 0, 0, 0.6024], ["S", "1a", 0, 0, 0.7464], ["S", "1b", "1/3", "2/3", 0.2815], ["S", "1b", "1/3", "2/3", 0.4255]]}}, "notes_on_the_results": {"notes": ["The states at the Fermi level are averaged over about 0.1 eV. Its bands overlap so little that this average may be what gives it most of them, so they and the Sommerfeld coefficient are only rough.", "The crystal's relaxation began in space group P3m1 with 9 atoms in the primitive cell, and didn't keep that symmetry.", "Through its 6 Se, Nb shares edges with 6 Nb. Through its 6 S, each Mo shares edges with 6 Mo.", "The strongest bonds, judged by their lengths, form layers, and the shortest contact between those is Se–S at 3.61 Å.", "DFT often gives a metal weak moments that the real one lacks, so this one's may not be real.", "Against the structure on which the magnetic orders were first compared, the lowest one's relaxation strains the crystal by up to 5.3% and shifts atoms by up to 0.81 Å.", "It has no gap, as the valence and conduction bands overlap, by at least 0.03 eV.", "Its bands, in r²SCAN+rVV10, touch or overlap only slightly, and that functional can close a real gap."]}, "run_times": {"relaxation_and_ground_state": ["The learned potential PET-MAD, first guess at the structure, which DFT may not use (9 atoms): 14 s on 4 vCPUs (AMD EPYC).", "r²SCAN+rVV10 single point, 10 runs (9 atoms): from 10 s (225 k-points, light settings) to 23 s (242 k-points, spin-polarised, light settings) on 4 vCPUs (AMD EPYC), summing to 3.0 min.", "r²SCAN+rVV10 single point, 12 runs (spin-polarised): from 10 s (9 atoms, 288 k-points, light settings) to 56 s (36 atoms, 72 k-points, light settings) on 16 vCPUs, summing to 6.0 min.", "r²SCAN+rVV10 relaxation, 17 runs (spin-polarised): from 14 s (9 atoms, 288 k-points, 2 steps) to 5.0 min (36 atoms, 60 k-points, 10 steps) on 16 vCPUs, summing to 27 min.", "r²SCAN+rVV10 single point (36 atoms, 72 k-points, spin-polarised, light settings): 7.8 min on 16 vCPUs (AMD EPYC).", "r²SCAN+rVV10 single point with band energies, 3 runs (36 atoms, 144 k-points, spin-polarised): from 87 s (bands at 21 k-points) to 4.6 min (bands at 125 k-points) on 16 vCPUs (AMD EPYC), summing to 7.6 min.", "Together these used 13 vCPU-hours."]}}